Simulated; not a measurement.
{"formula": "ScMnZn4", "space_group": "F-43m", "property": "plasma frequency and Fermi velocity", "method": {"name": "r²SCAN", "program": "The DFT code and BoltzTraP2 26.3.1", "known_error": "In our tests on 28 metals, its plasma frequencies missed the measured ones by 13% in the median and were mostly too high, most of all in the magnets Fe and FeSn, at 1.7 and 2.6 times the measured."}, "notes": ["BoltzTraP2 interpolated the bands from 826 irreducible k-points. The sums over the Fermi surface are at 300 K, without spin–orbit coupling, averaged over magnetic domains. The plasma frequency is Drude's, unscreened. All electrons are taken to have one mean free path λ, which isn't calculated. Correlations that make electrons heavier are left out.", "These are the figures of the magnetic order that is given, and can change much with that order.", "The remaining notes are on the crystal's structure and ground state.", "r²SCAN can give a metal moments that are too large, or that the real one lacks, and can choose the wrong order."], "caution": "The crystal's structure or ground state is in some doubt; see the notes after the results.", "values": {"plasma_frequency_eV": 2.69, "rms_fermi_velocity_1e5_m_per_s": 3.16, "resistivity_times_mean_free_path_1e-16_ohm_m2": 22.7}, "structure": {"cell": {"a": 7.168}, "sites": [["Sc", "4a", 0, 0, 0], ["Mn", "4c", 0.25, 0.25, 0.25], ["Zn", "16e", 0.6249, 0.6249, 0.6249]], "relaxed_in": "r²SCAN", "starting_structure": "a calculated one from the Alexandria database"}, "ground_state": {"method": "r²SCAN", "program": "dft", "energy_above_hull_meV_per_atom": 24, "magnetic_order": "antiferromagnetic"}, "notes_on_the_results": {"notes": ["On their own k-mesh, these sums have 0.43 states per eV and atom at the Fermi level.", "The remaining notes are on the crystal's structure and ground state.", "In its magnetic order, a distortion strains the crystal by up to 0.5% and shifts atoms by up to 0.03 Å, which is averaged out in the structure that is given."]}, "run_times": {"this_property": ["r²SCAN single point with band energies, 7 runs (12 atoms, 500 k-points, spin-polarised): from 12 s (bands at 58 k-points) to 62 s (bands at 826 k-points) on 16 vCPUs, summing to 4.6 min.", "BoltzTraP2, band interpolation and Boltzmann transport, 4 runs (12 atoms, 14 bands): from 5 s (132 irreducible k-points) to 11 s (826 irreducible k-points) on 4 vCPUs (AMD EPYC), summing to 28 s.", "Together these used 75 vCPU-minutes."]}}